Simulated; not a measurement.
{"formula": "Y2SiS5", "space_group": "P2_1/c", "property": "refractive index and optical absorption", "method": {"name": "r²SCAN by independent particles, moved to HSE06's gap, without excitons, local fields, phonons or spin–orbit coupling", "program": "dft", "known_error": "In our tests on 54 crystals with direct gaps over 1.2 eV, it missed the refractive index measured below the gap by 3% on average, while Abbe numbers were about a quarter too high, and absorption near the edge was often only half the measured."}, "notes": ["The onsets share the error of HSE06's gap. In our tests on 150 semiconductors to which it gave 1 to 4 eV, HSE06 missed the measured gap by 0.3 eV on average, and was up to about 1 eV too narrow in ionic ones.", "Coordinates of k are in the reciprocal axes of the conventional cell.", "The remaining notes are on the crystal's structure and ground state.", "The gap in r²SCAN is typically 20 to 30% too narrow, by our tests."], "values": {"refractive_index_at_long_wavelengths": 2.51, "electronic_permittivity": 6.31, "refractive_index_at_589_nm": 2.64, "refractive_index_at_589_nm_by_polarisation": {"nearly perpendicular to the ab plane": 2.59, "at 7° from a": 2.65, "along b": 2.69}, "birefringence_at_long_wavelengths": 0.08, "birefringence_at_589_nm": 0.093, "abbe_number": 15, "onset_of_direct_absorption_at_1_per_μm_eV": 3.55, "onset_above_band_gap_eV": 0.22, "onset_of_direct_absorption_at_10_per_μm_eV": 3.98, "direct_absorption_at_589_nm_per_μm": 0, "efficiency_of_an_ideal_solar_cell_0.5_μm_thick_by_direct_absorption_percent": 1.1}, "structure": {"cell": {"a": 7.377, "b": 12.224, "c": 7.635, "beta": 101.42}, "sites": [["Y", "4e", 0.1607, 0.1663, 0.1316], ["Y", "4e", 0.238, 0.5922, 0.042], ["Si", "4e", 0.3346, 0.6158, 0.594], ["S", "4e", 0.1317, 0.7061, 0.6985], ["S", "4e", 0.1342, 0.1204, 0.499], ["S", "4e", 0.1686, 0.5288, 0.3805], ["S", "4e", 0.4197, 0.008, 0.2831], ["S", "4e", 0.4652, 0.2292, 0.9498]], "relaxed_in": "r²SCAN", "starting_structure": "a guess, made by putting other elements into another crystal's structure, and relaxing or resizing it with learned potentials"}, "ground_state": {"method": "r²SCAN", "program": "dft", "energy_above_hull_meV_per_atom": 34, "magnetic_order": "none"}, "notes_on_the_results": {"notes": ["Every transition is moved up by 0.56 eV, which makes the least direct gap 3.46 eV, as in HSE06. The band gap in HSE06 is 3.33 eV, and without phonons nothing is absorbed between the two.", "The transition across r²SCAN's least direct gap, at a point near k = (0.37, 0, −0.31), is forbidden or nearly so: its Kane energy 2|p|²/m is under 0.01 eV. The first transition at that point whose mean Kane energy is 1 eV or more lies 0.94 eV higher.", "The polarisations' onsets lie close together: their spread, from where one reaches 1 per μm to where all do, is 0.07 eV.", "Up to 10 eV, the mean ε₂, smoothed by 0.1 eV, has a peak of 11 at 5.7 eV."]}, "run_times": {"this_property": ["HSE06 single point with band energies (32 atoms, 20 k-points, bands at 8 k-points): 46 s on 32 vCPUs (AMD EPYC).", "r²SCAN single point with independent-particle optics (32 atoms, 36 k-points, 18-point k-mesh for the optics, 280 bands, k·p interpolation between the k-points): 48 s on 16 vCPUs (AMD EPYC).", "r²SCAN single point with independent-particle optics (32 atoms, 36 k-points, 1 k-point for the optics, 99 empty bands): 23 s on 16 vCPUs (AMD EPYC).", "Together these used 43 vCPU-minutes."]}}